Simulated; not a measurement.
{"formula": "Ba2Ag3In4Ga", "space_group": "P-4m2", "property": "optical response and colour of a metal", "method": {"name": "r²SCAN", "program": "dft", "known_error": "In our tests on 21 metals, its reflectance near 633 nm missed the measured one by 4 percentage points in the median, but by 19 to 28 in copper, TiN and AuAl₂, and in an earlier test by 38 in VN."}, "notes": ["The spectrum is that of independent particles, without local fields or spin–orbit coupling. The free electrons' damping isn't calculated, but taken as 0.1 eV. The transitions between bands are smeared by 0.1 eV, and their lifetimes, which would smooth peaks and dips, are left out.", "A reflectance is a flat surface's at normal incidence, and the colour is that of its mirror reflection in daylight. They and ε are means over polarisations. The film is free-standing and has that mean ε, and the sunlight is AM1.5G. The sphere is far smaller than the wavelength, and a value for a range is a mean over photon energy.", "r²SCAN puts the filled d bands of Ag too high, so any transitions from them begin too low, in a true metal by some tenths of an eV.", "The lowest plasmon is taken as the first energy at which ε₁ rises through zero with an ε₂ under 2, or under 5 if that zero is sharp. The strongest peak of energy loss can lie far higher. Over 8 eV ε₁ often grazes zero, so the plasmon can be many eV wide, and another zero could have counted. Its energy hasn't been tested against measurement."], "structure": {"cell": {"a": 4.77, "c": 11.76}, "sites": [["Ba", "2g", 0, 0.5, 0.2444], ["Ag", "1a", 0, 0, 0], ["Ag", "2g", 0, 0.5, 0.6343], ["In", "1c", 0.5, 0.5, 0.5], ["In", "1d", 0, 0, 0.5], ["In", "2g", 0, 0.5, 0.8734], ["Ga", "1b", 0.5, 0.5, 0]], "relaxed_in": "r²SCAN", "starting_structure": "a calculated one from the Alexandria database"}, "values": {"unscreened_plasma_energy_of_free_electrons_eV": 4.47, "least_unscreened_plasma_energy_over_polarisations_eV": 3.14, "polarisation_of_plasmon_and_onset": "across c", "lowest_plasmon_eV": 10.12, "interband_onset_eV": null, "reflectance_percent": {"450 nm": 49, "550 nm": 59, "633 nm": 67, "650 nm": 67}, "permittivity_at_633_nm": {"ε1": -12, "ε2": 13}, "interband_ε2": {"0.5 eV": 74, "0.75 eV": 43, "1 eV": 27, "1.25 eV": 26, "1.5 eV": 24, "2 eV": 12, "3 eV": 9.3, "5 eV": 4.5}, "plasmonic_quality_−ε1/ε2_at_633_nm": 0.89, "colour_CIELAB": {"L*": 81, "a*": 4, "b*": 10, "C*": 11}, "sunlight_absorbed_by_an_opaque_piece_percent": 35, "daylight_through_a_10_nm_film_percent": 38, "width_of_hyperbolic_range_eV": 0.0, "absorption_of_a_small_sphere_in_water_um2_per_um3": {"400 to 700 nm": 23, "700 to 1350 nm": 5.3}, "mean_interband_ε2_from_800_to_2500_nm": 34}, "ground_state": {"method": "r²SCAN", "program": "dft", "energy_above_hull_meV_per_atom": 38, "magnetic_order": "none"}, "notes_on_the_results": {"notes": ["The free electrons' plasma energy is 4.47 eV (5.0 across c and 3.1 along c). The plasmon is given for light polarised across c, where the crystal conducts best. With the transitions between bands, the lowest plasmon lies at 10.12 eV, where that polarisation's ε₁ rises through zero and ε₂, with the free electrons' part, is 0.81.", "For light polarised across c, the ε₂ of the transitions between bands is already over 1 at 0.3 eV, the lowest energy that is looked at, so no onset is given. A clear window, in which it stays under 1 just above the plasmon, is looked for only where the plasmon lies under 5 eV.", "At 633 nm, by axis, ε is −15 + 15i across c and −4.9 + 9.4i along c. Depending on the polarisation, it reflects 73% across c and 55% along c, a contrast of 17 points by the unrounded values.", "The absorption of a small sphere of it in water has no strong, clear peak between 0.5 and 5 eV, but rises to 106 μm² per μm³ by 5 eV. The sphere's plasmon needs ε₁ near −3.5 and a small ε₂.", "From 2.38 eV to 3.59 eV, ε₁ is negative for one polarisation and positive for another. But to count as hyperbolic it has to be larger in size than ε₂ in both, and no such range is 0.05 eV wide. Within that stretch it comes nearest at 2.72 eV, where ε is −4.9 + 9.6i across c and 2.9 + 8.8i along c."]}, "run_times": {"this_property": ["r²SCAN single point with independent-particle optics (10 atoms, 256 k-points, 128-point k-mesh for the optics, 158 bands, k·p interpolation between the k-points): 2.4 min on 4 vCPUs (AMD EPYC)."]}}